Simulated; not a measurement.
{"formula": "KMnTiS3", "space_group": "P-1", "property": "relaxed structure and formation energy", "method": {"name": "r²SCAN", "program": "dft", "known_error": "On compounds other than oxides and halides in our tests, it missed measured formation enthalpies by 0.06 eV per atom and volumes by 1.6% on average. Its competing phases and elements may have used any of our builds. Put on one zero, their energies agreed within 0.13 meV per atom in nine of ten, but about one magnetic run in fifty ended in another state."}, "notes": ["A learned potential took the relaxation's first steps, and DFT finished it. No distortion of lower symmetry was looked for, except any that an order of spins or orbitals brings, so the crystal may be unstable against one.", "The hull is built from a list of measured and predicted phases of these elements, in the same method. Most of those were relaxed by a learned potential and then loosely by DFT, which in a few left the potential's cell as it was.", "In our tests the cohesive energies of 22 transition metals missed by 0.4 eV per atom on average, and a compound carries its elements' errors in proportion.", "A label such as K1 counts that element's sites, in the structure's order.", "The formation energy is relative to bcc K, antiferromagnetic δ-Mn (lower in r²SCAN than its usual form), ω-Ti (lower in r²SCAN than its usual form) and orthorhombic S₈.", "Our list of phases has no other structure of this formula, so none was compared.", "r²SCAN can choose the wrong magnetic order, or give one to a crystal that really has none."], "caution": "Some of these results are doubtful; see the notes after them.", "values": {"formation_energy_eV_per_atom": -1.425, "energy_above_hull_meV_per_atom": 56, "cohesive_energy_eV_per_atom": 4.36, "band_gap_eV": 0.29, "gap_is_direct": false, "least_direct_gap_eV": 0.37, "density_g_per_cm3": 3.06, "volume_Å3_per_atom": 21.56, "magnetic_order": "ferrimagnetic", "kind_of_order_is_decided_in_this_method": false, "net_moment_μB_per_formula_unit": 0.0, "dimensions_of_bonding": 3, "is_polar": false, "nearest_neighbours_Å": {"Mn–S": 2.28, "Ti–S": 2.47, "K–S": 3.14}, "neighbours": {"K1 and K2": "8 S at 3.14 to 3.49 Å", "Mn1": "4 S (1 at 2.30, 1 at 2.31 and 2 at 2.32 Å) and 4 Ti at 2.94 to 3.18 Å [MnS₄ tetrahedron, angles 105 to 119°]", "Mn2": "4 S (1 at 2.28, 1 at 2.32 and 2 at 2.33 Å) and 3 Ti (1 at 3.01, 1 at 3.04 and 1 at 3.12 Å) [MnS₄ tetrahedron, angles 104 to 120°]", "Ti1 and Ti2": "6 S at 2.52 to 2.62 Å and 4 Mn at 3.01 to 3.17 Å [TiS₆ octahedron, angles 85 to 95°]", "Ti3": "6 S at 2.47 to 2.69 Å and 3 Mn (1 at 2.94, 1 at 3.12 and 1 at 3.18 Å) [TiS₆ octahedron, angles 85 to 98°]", "S1 and S2": "2 Mn at 2.31 to 2.33 Å, 2 Ti at 2.54 to 2.69 Å and 2 K at 3.14 to 3.19 Å", "S3, S4, S5 and S6": "1 Mn at 2.28 to 2.33 Å, 2 Ti at 2.47 to 2.60 Å and 3 K at 3.33 to 3.49 Å"}, "shortest_distances_of_other_pairs_Å": {"K–Mn": 3.64, "Mn–Mn": 3.64, "K–K": 3.66, "Ti–Ti": 3.68}, "lowest_mixture_of_other_formulas": [{"formula": "K2Mn3S4", "space_group": "P2/c", "share_of_atoms": 0.5, "formation_energy_eV_per_atom": -1.301, "structure_is_from": "the Materials Project"}, {"formula": "KTi2S4", "space_group": "Pmmn", "share_of_atoms": 0.247, "formation_energy_eV_per_atom": -1.649, "structure_is_by_analogy": true}, {"formula": "KTi12S16", "space_group": "P-1", "share_of_atoms": 0.22, "formation_energy_eV_per_atom": -1.688, "structure_is_by_analogy": true}, {"formula": "K5Ti2S6", "space_group": "C2/c", "share_of_atoms": 0.033, "formation_energy_eV_per_atom": -1.588, "structure_is_from": "Alexandria"}], "energy_above_that_mixture_meV_per_atom": 56}, "structure": {"cell": {"a": 7.377, "b": 7.398, "c": 10.469, "alpha": 69.49, "beta": 84.59, "gamma": 75.19}, "sites": [["K", "2i", 0.4856, 0.0057, 0.2522], ["K", "2i", 0.4872, 0.5027, 0.2478], ["Mn", "2i", 0.0677, 0.3538, 0.7446], ["Mn", "2i", 0.0723, 0.8529, 0.761], ["Ti", "1a", 0, 0, 0], ["Ti", "1c", 0, 0.5, 0], ["Ti", "2i", 0.002, 0.2456, 0.5107], ["S", "2i", 0.122, 0.3452, 0.2502], ["S", "2i", 0.1306, 0.8459, 0.2489], ["S", "2i", 0.2293, 0.9219, 0.5522], ["S", "2i", 0.2299, 0.2163, 0.9493], ["S", "2i", 0.2342, 0.4241, 0.5435], ["S", "2i", 0.2398, 0.7105, 0.9584]], "relaxed_in": "r²SCAN", "before_relaxation": {"source": "a calculated one from the Alexandria database", "space_group": "Cmcm", "cell": {"a": 3.649, "b": 14.525, "c": 9.575}, "sites": [["K", "4c", 0, 0.2556, 0.25], ["Mn", "4c", 0, 0.535, 0.25], ["Ti", "4a", 0, 0, 0], ["S", "4c", 0, 0.9373, 0.25], ["S", "8f", 0, 0.384, 0.5467]]}}, "notes_on_the_results": {"notes": ["The crystal's relaxation began in space group Cmcm with 12 atoms in the primitive cell, and didn't keep that symmetry.", "Through its 4 S, each Mn shares edges with 4 Ti, and corners with 2 Mn (Mn–S–Mn 104 to 108°). Through its 6 S, each Ti shares edges with 4 Mn and 2 Ti, and corners with 2 Ti (Ti–S–Ti 137 to 142°). That count leaves out K.", "The magnetic order is undecided, since the runs disagree on how the lowest states rank.", "Against the structure on which the magnetic orders were first compared, the lowest one's relaxation shifts atoms by up to 0.11 Å.", "The band gap runs from the top of the valence bands at a point near k = (0.44, 0.44, 0.33) in the spin of the negative moments to the bottom of the conduction bands at the zone-boundary point k = (0.5, 0, 0) in the other. The least direct gap within one spin lies at the zone-boundary point k = (0.5, 0, 0.5). Here k is in the reciprocal axes of the conventional cell.", "Calculated moments can open a gap as narrow as this crystal's in one that is really a metal, as r²SCAN's do in TaSe₂, though a real gap may also be wider."]}, "run_times": {"relaxation_and_ground_state": ["The learned potential PET-OMat, first guess at the structure, which DFT may not use (12 atoms): 7 s on 4 vCPUs (Intel Xeon).", "r²SCAN single point, 2 runs (12 atoms, spin-polarised): 53 s (120 k-points, light settings) and 59 s (40 k-points) on 4 vCPUs (Intel Xeon).", "r²SCAN relaxation, 3 runs (spin-polarised): from 27 s (12 atoms, 160 k-points, 5 steps) to 2.1 min (24 atoms, 90 k-points, 10 steps) on 16 vCPUs (Intel Xeon), summing to 3.8 min.", "r²SCAN single point, 3 runs (12 atoms, spin-polarised, light settings): from 26 s (144 k-points) to 59 s (120 k-points) on 4 vCPUs (Intel Xeon), summing to 2.1 min.", "r²SCAN single point, 15 runs (spin-polarised): from 4 s (24 atoms, 60 k-points, light settings) to 2.4 min (24 atoms, 270 k-points) on 16 vCPUs, summing to 10 min.", "r²SCAN single point with band energies, 3 runs (24 atoms, 270 k-points, spin-polarised): from 2.6 min (bands at 15 k-points) to 5.3 min (bands at 96 k-points) on 16 vCPUs (Intel Xeon), summing to 12 min.", "Together these used 7.3 vCPU-hours."]}}